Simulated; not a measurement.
{"formula": "TlAcCl", "space_group": "R-3m", "property": "refractive index and optical absorption", "method": {"name": "r²SCAN with spin–orbit coupling, by independent particles, with the shift that would give HSE06's gap without the coupling, and without excitons, local fields or phonons", "program": "dft", "known_error": "In our tests it missed 15 measured gaps of compounds of Tl, Pb or Bi by 0.4 eV on average, mostly too low, and eight refractive indices were 4% too high."}, "notes": ["Each transition is smeared by 0.1 eV, which limits how well an onset is placed.", "In our tests on five halides of Tl or Pb, HSE06's gap with the coupling was 0.4 to 1.0 eV narrower than the measured one.", "The remaining notes are on the crystal's structure and ground state.", "Without spin–orbit coupling, the gap in r²SCAN+rVV10 of a halide of Tl or Pb is typically about 10% too narrow.", "With spin–orbit coupling a gap in r²SCAN+rVV10 is usually too narrow, so it needn't be nearer the real one than the gap without."], "structure": {"cell": {"a": 4.852, "c": 27.343}, "sites": [["Tl", "6c", 0, 0, 0.1463], ["Ac", "6c", 0, 0, 0.4163], ["Cl", "6c", 0, 0, 0.3]], "relaxed_in": "r²SCAN+rVV10", "starting_structure": "a calculated one from the Alexandria database"}, "values": {"refractive_index_at_long_wavelengths": 3.79, "electronic_permittivity": 14.4, "refractive_index_at_589_nm": 3.96, "refractive_index_at_589_nm_by_polarisation": {"across c": 3.87, "along c": 4.15}, "birefringence_at_long_wavelengths": 0.682, "birefringence_at_589_nm": 0.277, "abbe_number": null, "onset_of_direct_absorption_at_1_per_μm_eV": 0.89, "onset_above_band_gap_eV": 0.06, "onset_of_direct_absorption_at_10_per_μm_eV": 1.25, "direct_absorption_at_589_nm_per_μm": 45, "efficiency_of_an_ideal_solar_cell_0.5_μm_thick_by_direct_absorption_percent": 25.8}, "ground_state": {"method": "r²SCAN+rVV10", "program": "dft", "energy_above_hull_meV_per_atom": 48, "magnetic_order": "none"}, "notes_on_the_results": {"notes": ["Every transition is moved up by 0.24 eV, which without the coupling would make the least direct gap 1.08 eV, as in HSE06. The coupling narrows r²SCAN's least direct gap by 0.20 eV, to 0.63 eV, which the shift makes 0.88 eV. It narrows r²SCAN's band gap by 0.20 eV, and the same change turns the 1.03 eV in HSE06 into 0.83 eV.", "Some polarisation reaches 1 per μm at 0.88 eV, and at 1.11 eV all of them do, a spread of 0.23 eV. By axis, it is first reached at 0.88 eV across c and 1.11 eV along c.", "Up to 8 eV, the mean ε₂, smoothed by 0.1 eV, has a peak of 17 at 2.3 eV.", "Light of 589 nm lies above the direct gap, so the index there is the real part of a complex one, which we haven't tested and which can change fast with the wavelength. The mean index doesn't rise from 656 nm to 486, where it is 4.26 and 3.27, so it has no Abbe number.", "Sunlight (AM1.5G) offers 52.9 mA/cm² above the band gap of 0.83 eV, of which a film 500 nm thick on a mirror, with no reflection at its front, absorbs 51.6 by direct transitions. With only the radiative loss of a perfect absorber with that gap, a film's efficiency would be 25.8%.", "Without the coupling, by the same functional and shift, absorption would reach 1 per μm at 1.16 eV, which is 0.13 eV above its band gap of 1.03 eV; at 589 nm the absorption would be 54 per μm and the index 4.60; a film's efficiency would be 28.5%."]}, "run_times": {"this_property": ["r²SCAN single point, 2 runs (6 atoms): 6 s (50 k-points) and 24 s (256 k-points) on 4 vCPUs (Intel Xeon).", "r²SCAN single point with band energies, 3 runs (6 atoms, 196 k-points): from 17 s (bands at 12 k-points) to 25 s (bands at 94 k-points) on 4 vCPUs (Intel Xeon), summing to 63 s.", "HSE06 single point with band energies (6 atoms, 100 k-points, bands at 4 k-points): 26 s on 16 vCPUs (Intel Xeon).", "r²SCAN+SOC single point with band energies (6 atoms, 100 k-points, with a search for the band edges over many further k-points): 82 s on 16 vCPUs (Intel Xeon).", "r²SCAN+SOC ground state and band symmetries (6 atoms, 6×6×6 k-mesh): 46 s on 16 vCPUs (Intel Xeon).", "r²SCAN+SOC single point with independent-particle optics (6 atoms, 392 k-points, 10,584-point k-mesh for the optics, 114 empty bands): 30 min on 32 vCPUs (Intel Xeon).", "r²SCAN single point with independent-particle optics (6 atoms, 392 k-points, 10,584-point k-mesh for the optics, 57 empty bands): 5.2 min on 16 vCPUs (Intel Xeon).", "r²SCAN single point with independent-particle optics (6 atoms, 242 k-points, 57 empty bands, k·p interpolation between the k-points): 28 min on 4 vCPUs (Intel Xeon).", "Together these used 20 vCPU-hours."]}}